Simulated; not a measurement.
{"formula": "NaPrTe2", "space_group": "Fd-3m", "property": "point defect", "of": {"defect": "N on Te's site"}, "method": {"name": "r²SCAN+rVV10 supercell at one k-point, searched from several starting structures in PBEsol, corrected for its size, and set against HSE06's band edges", "program": "VASP 6.6.1, with our DFT code for the band edges and the permittivity, and pydefect 0.10.1 for the correction", "known_error": "Twenty-four acceptors' levels were 0.26 eV from measured ones on average, and mostly too deep; formation energies were 0.5 eV off for Schottky and Frenkel pairs, nearly all in halides, and a like calculation of neutral oxygen vacancies was 0.8 eV off."}, "notes": ["Charges from +1 to −1 were calculated, in a supercell of 64 atoms whose images lie 12.9 Å apart. There, at one mean-value k-point, away from Γ, VASP relaxed ten defect structures with PBEsol, and then, with r²SCAN+rVV10, the best at each charge that the defect held. A relaxation stops, often at its first step in the second functional, once it is predicted to gain under 4 meV more in the first or 8 meV in the second, and that gain is counted. One that runs out of steps may have up to 50 meV left. The size correction (after Kumagai and Oba) uses a static permittivity of 15.7.", "N₂ is taken as no richer than at 1000 K and 1 bar, and all else is at 0 K.", "Only the nearest neighbours are listed, so longer bonds may be left out.", "The remaining notes are on the crystal's structure and ground state.", "Pr is calculated as trivalent, with its 4f electrons held in the core, so their moment and levels are left out. Its PAW file is pslibrary's, regenerated with an added f projector that was set by agreement with VASP.", "The gap in r²SCAN+rVV10 is typically 20 to 30% too narrow, by our tests.", "With spin–orbit coupling a gap in r²SCAN+rVV10 is usually too narrow, so it needn't be nearer the real one than the gap without.", "The ground state's values with spin–orbit coupling are our DFT code's without it, plus the changes that VASP finds in r²SCAN, since our DFT code can't add it with our PAW files that hold 4f electrons in the core."], "caution": "The crystal's structure or ground state is in some doubt; see the notes after the results.", "structure": {"origin_choice": 2, "cell": {"a": 12.869}, "sites": [["Na", "16c", 0, 0, 0], ["Pr", "16d", 0.5, 0.5, 0.5], ["Te", "32e", 0.2516, 0.2516, 0.2516]], "relaxed_in": "r²SCAN+rVV10", "starting_structure": "a measured one from the Crystallography Open Database"}, "values": {"host_band_gap_eV": 1.62, "stable_charges": [0, -1], "transition_levels": [{"charges": "0/-1", "above_valence_band_eV": 0.05, "below_conduction_band_eV": 1.58, "kind": "shallow acceptor"}], "formation_energy_with_fermi_level_at_valence_band_top_eV": {"+1": 2.23, "0": 2.11, "-1": 2.16}, "formation_energy_with_fermi_level_in_mid_gap_eV": 1.34, "growth_for_these_energies": {"favours_the_defect": "most", "chemical_potentials_from_elements_at_0_K_eV": {"N": -1.03, "Te": -1.61}, "in_equilibrium_with": ["N₂ gas at 1000 K and 1 bar", "solid Na₂Te from the Materials Project", "solid Pr₄N₂Te₃ from the Materials Project"]}}, "ground_state": {"method": "r²SCAN+rVV10", "program": "our DFT code", "energy_above_hull_meV_per_atom": 0, "magnetic_order_without_4f_moments": "none"}, "notes_on_the_results": {"notes": ["Aligned by the mean electrostatic potential, HSE06's valence-band top lies 0.22 eV below r²SCAN+rVV10's, and its conduction-band bottom 0.11 eV above r²SCAN+rVV10's, whose gap is 1.29 eV with the supercell's settings. These values leave out spin–orbit coupling, which narrows the ground state's gap by 0.29 eV. The 4f electrons of Pr are held in the core, so any band edge, level or trapping that they would bring is left out. Unless it is said below, a deep level stays put while those edges move, so its depth changes by that edge's shift.", "The level (0/−1) is shallow: no deeper state of its hole was found by a search that began in PBEsol, and a hydrogen-like model with a calculated band mass of 0.83 free-electron masses binds it by roughly 0.046 eV. No positive state was found to be stable in the gap (though the crossing (+1/−1) lies only 0.04 eV inside the valence band).", "At a charge of −1, it has 3 Pr at 2.29 Å, where Te had 3 Pr at 3.20 Å and 3 Na at 3.24 Å (of which 3 Na are now 4.24 Å away), and lies 1.1 Å off the site.", "At a charge of +1 it or the atoms near it can rearrange, but the best such structure that was found misses being stable by 0.12 eV where it comes nearest: it has 1 Te at 2.13 Å and 2 Pr at 2.28 Å, where Te had 3 Pr at 3.20 Å and 3 Na at 3.24 Å (of which 3 Na are now 4.09 to 5.49 Å away and 1 Pr is now 4.24 Å away), and lies 2.5 Å off the site.", "The remaining notes are on the crystal's structure and ground state.", "The ground state's band edges weren't searched for again with spin–orbit coupling, so its gap with that may be too wide."]}, "run_times": {"this_property": ["Our DFT code, r²SCAN single point, 2 runs (16 atoms): 5 s (16 k-points) and 10 s (4×4×4 k-mesh) on 4 vCPUs.", "Our DFT code, r²SCAN single point with band energies, 3 runs (16 atoms): from 9 s (16 k-points, bands at 2 k-points) to 35 s (16 k-points, bands at 22 k-points) on 4 vCPUs (Intel Xeon), summing to 59 s.", "Our DFT code, HSE06 single point (16 atoms, 3×3×3 k-mesh): 66 s on 16 vCPUs (Intel Xeon).", "Our DFT code, r²SCAN DFPT Γ-point phonons, permittivity and Born charges with their ground state (16 atoms, 4×4×4 k-mesh, 6×6×6 k-mesh for the field's response in a reduced basis): 2.1 min on one H100 GPU.", "pydefect, finite-size charge corrections, 10 runs: 2 s each on 4 vCPUs (Intel Xeon), summing to 20 s.", "Its runs, timed or not, include those on the perfect crystal, and any on an element, but not those behind its hull of competing phases."]}}